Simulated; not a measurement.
{"formula": "YNi4Au", "space_group": "F-43m", "property": "magnetic ground state among collinear orders", "method": {"name": "r²SCAN", "program": "dft", "known_error": "On metals of V to Ni other than oxides and halides in our tests, it told rightly whether a magnet has a net moment or is an antiferromagnet in 82 of 96, made strong magnets' net moments 14% too large on average, and gave moments to 13 of 22 that have no magnetic order. Its competing phases and elements may have used any of our builds. Put on one zero, their energies agreed within 0.13 meV per atom in nine of ten, but about one magnetic run in fifty ended in another state."}, "notes": ["The moments are spins alone, and a site's is that within a sphere whose radius is about 0.4 of its atom's shortest bond.", "The values with spin–orbit coupling rest on a further run, with no atom moved and the spins started along c. All the others leave it out.", "Moments that are too large can reverse the polarisation's sign, as they do in iron.", "In our tests r²SCAN made most magnetic metals' net moments too large, a few by over half. A weak moment can be several times too large, and even a large one may not be real."], "caution": "Some of these results are doubtful; see the notes after them.", "values": {"magnetic_order": "ferromagnetic", "kind_of_order_is_decided_in_this_method": true, "net_moment_μB_per_formula_unit": 1.38, "magnetisation_T": 0.19, "site_moments_μB": {"Y": -0.07, "Ni": 0.42}, "spin_polarisation_at_fermi_level_percent": -72, "with_spin_orbit": {"sizes_of_spin_moments_μB": {"Ni": 0.38}, "net_spin_moment_μB_per_formula_unit": 1.24}, "without_it_on_the_same_k_points": {"sizes_of_spin_moments_μB": {"Ni": 0.37}, "net_spin_moment_μB_per_formula_unit": 1.23}, "list_of_orders": [{"order": "parallel spins", "energy_meV_per_magnetic_atom": 0}, {"order": "no moments", "energy_meV_per_magnetic_atom": 4.6}]}, "structure": {"cell": {"a": 6.924}, "sites": [["Y", "4a", 0, 0, 0], ["Ni", "16e", 0.624, 0.624, 0.624], ["Au", "4c", 0.25, 0.25, 0.25]], "relaxed_in": "r²SCAN", "starting_structure": "a calculated one, made by putting other elements into a structure from the Materials Project or the Crystallography Open Database and relaxing it with the learned potential PET-OMat"}, "ground_state": {"method": "r²SCAN", "program": "dft", "energy_above_hull_meV_per_atom": 32}, "notes_on_the_results": {"notes": ["By their coarse meshes of k-points, the list's energies can be several meV off.", "The polarisation is averaged over about 0.1 eV, and is negative since it favours the minority spin.", "DFT often gives a metal weak moments that the real one lacks, so this one's may not be real.", "This is the lowest state found from nine collinear starts. The list's distances and energies, per Ni, are from rougher runs with fewer k-points, on the structure relaxed from parallel spins. With the two compared states relaxed and with the full k-points, the best other state lies 8.3 meV per Ni higher."]}}